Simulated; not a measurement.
{"formula": "Hg3O2Cl2", "space_group": "P2_1/c", "property": "Seebeck coefficient against doping and temperature", "of": {"carriers": "electrons"}, "method": {"name": "Boltzmann equation at a constant relaxation time, on HSE06's bands with spin–orbit coupling, as our own script fitted them to its levels and r²SCAN's", "program": "The DFT code and BoltzTraP2 26.3.1", "known_error": "In our tests on 16 doped crystals with gaps under 1 eV in r²SCAN, it missed 66 measured coefficients by 20 μV/K in the median, and nine in ten by under 70."}, "notes": ["BoltzTraP2 interpolated the bands from 207 k-points that symmetry leaves distinct, and misses further points near the edges by about 1 meV.", "Each mass is that of one parabolic band with as many electrons and the same conductivity or Seebeck coefficient.", "The values without an axis are for grains of all orientations side by side. In so low a symmetry the axes are the conductivity's principal ones, which are found anew at each doping and temperature.", "While one sign of carrier conducts, the coefficient depends on how the relaxation time changes with energy, and not on its length. The second set of values has scattering in proportion to the density of states, which in doped crystals missed measurements by more, nearly always falling short, and sometimes had the wrong sign.", "The highest power factor is sought among the dopings of 10¹⁷ to 10²¹ per cm³ that give the coefficient the carriers' own sign, and leave the Fermi level within 0.5 eV of the gap.", "Doping only moves the Fermi level in the static crystal's bands, which is crude at 10²¹ per cm³. Phonon drag and polarons are left out, and whether the crystal can be so doped or so heated isn't calculated."], "caution": "Some of these results are doubtful; see the notes after them.", "structure": {"cell": {"a": 6.314, "b": 6.947, "c": 6.903, "beta": 113.52}, "sites": [["Hg", "2a", 0, 0, 0], ["Hg", "4e", 0.4188, 0.1388, 0.7643], ["O", "4e", 0.3283, 0.1039, 0.0625], ["Cl", "4e", 0.2161, 0.6234, 0.9523]], "relaxed_in": "r²SCAN", "starting_structure": "a calculated one from the Materials Project"}, "values": {"net_doping_per_cm3": [1e+18, 1e+19, 1e+20, 1e+21], "seebeck_coefficient_microvolt_per_K": {"300 K": [-320, -140, -37, null], "600 K": [-409, -218, -72, null], "900 K": [-462, -268, -103, null]}, "seebeck_coefficient_with_scattering_by_density_of_states_microvolt_per_K": {"300 K": [-272, -104, -20, null], "600 K": [-360, -174, -43, null], "900 K": [-412, -220, -65, null]}, "seebeck_coefficient_by_axis_microvolt_per_K": {"best conducting": {"300 K": [-318, -139, -36, null], "600 K": [-407, -216, -70, null], "900 K": [-459, -265, -101, null]}, "second": {"300 K": [-321, -141, -37, null], "600 K": [-410, -218, -72, null], "900 K": [-462, -268, -104, null]}, "third": {"300 K": [-321, -142, -38, null], "600 K": [-411, -220, -74, null], "900 K": [-465, -271, -106, null]}}, "conductivity_over_relaxation_time_1e18_per_ohm_m_s": {"300 K": [0.11, 1.1, 9.7, null], "600 K": [0.11, 1.0, 9.6, null], "900 K": [0.1, 1.0, 9.4, null]}, "conductivity_over_relaxation_time_by_axis_1e18_per_ohm_m_s": {"best conducting": {"300 K": [0.13, 1.3, 11, null], "600 K": [0.12, 1.2, 11, null], "900 K": [0.12, 1.2, 11, null]}, "second": {"300 K": [0.11, 1.0, 9.6, null], "600 K": [0.1, 1.0, 9.4, null], "900 K": [0.1, 0.99, 9.3, null]}, "third": {"300 K": [0.091, 0.9, 8.5, null], "600 K": [0.089, 0.89, 8.4, null], "900 K": [0.088, 0.87, 8.3, null]}}, "undoped_seebeck_coefficient_microvolt_per_K": {"900 K": -598}, "undoped_seebeck_coefficient_with_scattering_by_density_of_states_microvolt_per_K": {"900 K": -698}, "undoped_seebeck_coefficient_by_axis_microvolt_per_K": {"best conducting": {"900 K": -677}, "second": {"900 K": -573}, "third": {"900 K": -527}}, "undoped_conductivity_over_relaxation_time_1e18_per_ohm_m_s": {"900 K": 0.0039}, "undoped_conductivity_over_relaxation_time_by_axis_1e18_per_ohm_m_s": {"best conducting": {"900 K": 0.0043}, "second": {"900 K": 0.0039}, "third": {"900 K": 0.0035}}, "undoped_carriers_of_each_sign_per_cm3": {"900 K": 3.5e+16}, "fermi_level_above_the_conduction_band_bottom_eV": {"300 K": [-0.03, 0.05, 0.29, null], "600 K": [-0.11, 0.02, 0.28, null], "900 K": [-0.22, -0.03, 0.26, null]}, "conductivity_mass_in_electron_masses": {"300 K": [0.26, 0.26, 0.29, null], "600 K": [0.27, 0.27, 0.29, null], "900 K": [0.28, 0.28, 0.3, null]}, "seebeck_mass_in_electron_masses": {"300 K": [0.26, 0.26, 0.27, null], "600 K": [0.26, 0.26, 0.27, null], "900 K": [0.26, 0.26, 0.27, null]}, "highest_power_factor_over_relaxation_time_1e10_W_per_m_K2_s": {"300 K": 2.1, "600 K": 5.8, "900 K": 10}, "doping_at_that_power_factor_per_cm3": {"300 K": 1e+19, "600 K": 3e+19, "900 K": 6e+19}, "seebeck_coefficient_at_that_power_factor_microvolt_per_K": {"300 K": -133, "600 K": -134, "900 K": -136}, "gap_of_these_bands_eV": 1.29}, "ground_state": {"method": "r²SCAN", "program": "dft", "energy_above_hull_meV_per_atom": 9, "magnetic_order": "none"}, "notes_on_the_results": {"notes": ["The bands are r²SCAN's, corrected by a fit to HSE06's own levels at 39 k-points. Near the edges the fit misses a point that is left out of it by about 4 meV, on average.", "The bands have a gap of 1.29 eV, against a gap of 0.52 eV in r²SCAN with spin–orbit coupling.", "Within 0.3 eV of their bottom, the conduction bands have minima at Γ (one valley).", "The undoped values hang on the gap, and the coefficient above all on the assumption that electrons and holes have the same relaxation time. At 900 K they hold only for a perfect crystal, since a real one's defects can outnumber so few carriers. At 300 and 600 K the gap is too wide for the sums to give them.", "A null Seebeck coefficient at one doping is where the Fermi level would lie over 0.5 eV beyond the gap, which wasn't calculated.", "The remaining notes are on the crystal's structure and ground state.", "Another structure of this formula, a measured one (COD 2106236) in space group P2_1/c too but with its atoms arranged differently, lies 8 meV per atom below the crystal.", "At its size, the gap in r²SCAN is typically 20 to 40% too narrow, by our tests, and can be under half the real one."]}, "run_times": {"this_property": ["r²SCAN+SOC single point with band energies, 5 runs (14 atoms, 72 k-points): from 17 s (bands at 9 k-points) to 34 s (bands at 66 k-points) on 16 vCPUs (AMD EPYC), summing to 2.3 min.", "Gaussian-process model of a hybrid's correction to the bands, 3 runs: 2 s each on 4 vCPUs (AMD EPYC), summing to 6 s.", "HSE06+SOC single point with band energies, 4 runs (14 atoms, 20 k-points, light settings): from 58 s (bands at 6 k-points) to 93 s (bands at 9 k-points) on 32 vCPUs (AMD EPYC), summing to 4.5 min.", "BoltzTraP2, band interpolation and Boltzmann transport (14 atoms, 10 bands, 207 irreducible k-points): 6 s on 4 vCPUs (AMD EPYC).", "BoltzTraP2, band interpolation and search for valleys (14 atoms, 10 bands, 207 irreducible k-points): 3 s on 4 vCPUs (Intel Xeon).", "Together these used 3.1 vCPU-hours."]}}